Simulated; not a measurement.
{"formula": "Sr6Ta2O11", "space_group": "P1", "property": "spin–orbit splittings at the band edges", "method": {"name": "r²SCAN with spin–orbit coupling", "program": "dft", "known_error": "In our tests on 11 semiconductors with no atom heavier than tellurium, r²SCAN's split-off energies were typically 5% under the measured ones (in Carrier and Wei, arXiv:cond-mat/0403409), while its gaps are usually too narrow, and its spin splittings have had only one test against measurement (Sakano et al., arXiv:1205.3005)."}, "notes": ["The bands, and so the gap, were made self-consistent with spin–orbit coupling, with no atom moved.", "Coordinates of k are in the reciprocal axes of the conventional cell.", "The remaining notes are on the crystal's structure and ground state.", "In a wide-gap oxide of Ti, V, Nb, Ta, Mo or W, the gap in r²SCAN is typically 0 to 15% below the measured edge of absorption, by our tests."], "structure": {"cell": {"a": 5.954, "b": 5.966, "c": 19.298, "alpha": 81.73, "beta": 82.44, "gamma": 60.07}, "sites": [["Sr", "1a", 0, 0, 0], ["Sr", "1a", 0.0256, 0.0806, 0.8167], ["Sr", "1a", 0.1771, 0.2619, 0.4031], ["Sr", "1a", 0.227, 0.3584, 0.2198], ["Sr", "1a", 0.3083, 0.3153, 0.031], ["Sr", "1a", 0.3883, 0.4431, 0.6894], ["Sr", "1a", 0.4731, 0.588, 0.5004], ["Sr", "1a", 0.5251, 0.634, 0.318], ["Sr", "1a", 0.6629, 0.7177, 0.9021], ["Sr", "1a", 0.6915, 0.7953, 0.7196], ["Sr", "1a", 0.8275, 0.8898, 0.53], ["Sr", "1a", 0.8763, 0.0434, 0.1891], ["Ta", "1a", 0.0281, 0.2448, 0.6099], ["Ta", "1a", 0.3413, 0.3997, 0.8602], ["Ta", "1a", 0.6735, 0.6795, 0.1099], ["Ta", "1a", 0.8482, 0.9567, 0.3596], ["O", "1a", 0.004, 0.6796, 0.1099], ["O", "1a", 0.0535, 0.5185, 0.796], ["O", "1a", 0.0815, 0.0699, 0.2971], ["O", "1a", 0.0965, 0.6712, 0.9241], ["O", "1a", 0.1481, 0.7036, 0.4169], ["O", "1a", 0.1602, 0.061, 0.5296], ["O", "1a", 0.1858, 0.4721, 0.5815], ["O", "1a", 0.2167, 0.1076, 0.6906], ["O", "1a", 0.2324, 0.1551, 0.9129], ["O", "1a", 0.4445, 0.6447, 0.8031], ["O", "1a", 0.4839, 0.8052, 0.0295], ["O", "1a", 0.5164, 0.0378, 0.1381], ["O", "1a", 0.5402, 0.5542, 0.1903], ["O", "1a", 0.5434, 0.2004, 0.3057], ["O", "1a", 0.5893, 0.1205, 0.7991], ["O", "1a", 0.6265, 0.2902, 0.925], ["O", "1a", 0.6256, 0.8415, 0.4226], ["O", "1a", 0.6985, 0.5753, 0.6103], ["O", "1a", 0.7523, 0.239, 0.4221], ["O", "1a", 0.8009, 0.0872, 0.6374], ["O", "1a", 0.8986, 0.3212, 0.0817], ["O", "1a", 0.9287, 0.6892, 0.2947]], "relaxed_in": "r²SCAN", "starting_structure": "a guess, made by putting other elements into another crystal's structure, and relaxing or resizing it with learned potentials"}, "values": {"r²SCAN_gap_without_the_coupling_eV": 4.28, "r²SCAN_gap_with_the_coupling_eV": 4.28, "valence_top_at": "zone-boundary point k = (0, 0.5, 0)", "conduction_bottom_at": "Γ", "valence_spin_splitting_meV": 0, "valence_spin_splitting_coefficient_α_eV_Å": "under 0.05", "conduction_spin_splitting_meV": 0, "conduction_spin_splitting_coefficient_α_eV_Å": "under 0.05"}, "ground_state": {"method": "r²SCAN", "program": "dft", "energy_above_hull_meV_per_atom": 0, "magnetic_order": "none"}, "notes_on_the_results": {"notes": ["Without the coupling, neither edge is a threefold level that lies clear of the other bands, so no split-off energy is given.", "Spins at the valence edge: the band's two branches lie within 1 meV of each other. Near the zone-boundary point k = (0, 0.5, 0) they have no splitting that is linear in k, or one with a coefficient under 0.05 eV Å. The fit gives about 0.016, which is too small to be resolved here.", "Spins at the conduction edge: the band's two branches lie within 1 meV of each other. Near Γ they have no splitting that is linear in k, or one with a coefficient under 0.05 eV Å. The fit gives about 0.018, which is too small to be resolved here."]}, "run_times": {"this_property": ["r²SCAN+SOC single point with band energies (38 atoms, 16 k-points, with a search for the band edges over many further k-points): 3.8 min on 16 vCPUs (AMD EPYC)."]}}